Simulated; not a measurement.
{"material": "amorphous SiO₂/largely crystalline HfO₂ with an oxide layer of 75% Ga and 25% Te", "family": "dipole layers between amorphous silica and largely crystalline hafnia", "design": {"dopant": "Te", "codopant": "Ga", "share": 75}, "added_cations_1e14_per_cm2": {"Ga": 5.44, "Te": 1.81}, "method": "Learned potentials made this structure. NEP89 quenched the two films, and PET-MAD relaxed them, and then, with every mass set to 25 u, melted the middle of the stack at 5000 K, held it at 3200 K for 4.5 ps, cooled it to 1400 K in 9 ps and then to 100 K, and relaxed it. r²SCAN at 500 eV (PAW, Γ point, dipole correction) then relaxed it for up to 12 steps, towards 0.12 eV/Å. Atoms tagged 0 stayed where the potentials put them, and those tagged 2 moved as one body. The undoped stacks' and crystalline oxides' values were calculated beforehand in the DFT code, with the same PAW files. A threshold shift is the vacuum step of a blank, which is the same stack with a layer of HfO₂, less this stack's.", "check_against_measurements": "This method missed its check: for six elements, differences between mean shifts were 0.32 V off, where 0.25 was allowed and predicting no change gives 0.44. That supports a large change's direction, and not its size. The other quantities are unchecked. No measured shift was compared for Ga. No measured shift was compared for Te.", "limits": "There is no silicon channel, gate metal or fixed charge, and the layer was put at the interface by hand. The potentials have no explicit long-range electrostatics. PET-MAD's energies favour large dipoles more than r²SCAN's do, so it probably exaggerates differences between layers. The slab's free faces can set its gap. The melt's height is fixed by an assumed volume for each oxide, which the added thickness mostly repeats.", "note": "This is one small glass. Its step scatters from glass to glass by 0.6 to 1.2 V, depending on the layer, so only the mean of many is a prediction. A state's shares are as the DFT code divides it among the atoms, and another division would give other shares.", "zero_of_the_shifts": "The blank only adds HfO₂ to HfO₂, which should shift nothing, yet its vacuum step lies 0.26 ± 0.05 V from that of the stack with no layer, for an unknown cause. So the zero of these shifts is unsure by about that much, and those from the blank were mostly more negative than the measured ones. This layer's mean shift is negative from the blank and positive from the stack with no layer, so the calculation doesn't show which way it moves a threshold.", "threshold_shift_of_all_cells_V": {"mean": -0.071, "standard_error": 0.067, "cells": 128, "mean_from_the_stack_with_no_layer": 0.193}, "r2SCAN": {"vacuum_step_hafnia_less_silica_eV": -0.975, "slab_gap_eV": 3.684, "highest_filled_state_shares": {"Si": 0.0, "O": 0.95, "Hf": 0.04, "Ga": 0.0, "Te": 0.0}, "lowest_empty_state_shares": {"Si": 0.02, "O": 0.42, "Hf": 0.05, "Ga": 0.1, "Te": 0.42}, "threshold_shift_V": -0.641, "largest_force_left_eV_per_angstrom": 0.116, "dopants": {"Ga": {"effective_coordination_number": 4.22, "oxygen_bond_angstrom": 1.865, "share_of_its_oxygens_on_Si": 0.3, "share_of_its_oxygens_on_Hf": 0.7}, "Te": {"effective_coordination_number": 2.98, "oxygen_bond_angstrom": 1.88, "share_of_its_oxygens_on_Si": 0.33, "share_of_its_oxygens_on_Hf": 0.5}}, "Si_O_Si_bridges": 42, "oxygens_on_one_Si": 12, "O_O_bonds": 0}, "structure_from_the_learned_potentials": {"cell_angstrom": [10.5, 10.5, 29.0], "elements": "Si O Si O O O O O O Si O O O O Si Si O Si O Si O O O O Si O Si Si O O Si O O Si Si Si O O O Si O Si O O O Si Si Si Si O O O O O O O O O O O Si Si O O Si O O Si O O O O Hf O O O O O O O O O O O Hf Hf Hf O Hf O O O O O Hf Hf O O Hf O Hf O O O Hf O O O O Hf Hf O O Hf O O O O Hf Hf O O Hf Hf O O Hf O O Hf O O O Hf Hf O O O Hf O Hf O Hf O O Ga O Ga O Ga O Ga O O O O Ga O Ga O O O Te O Te", "tags": "111010101100101011100001100001100000100110101101111001101110001000011100111121222112111212221112212122221211222122212111211211122111122112212222111111111111111111111", "positions_angstrom": [[6.158, 5.646, 16.281], [0.409, 0.361, 10.218], [1.145, 9.382, 10.442], [9.895, 1.526, 6.197], [2.548, 4.583, 11.373], [2.95, 8.216, 5.475], [4.765, 4.845, 16.215], [3.954, 6.67, 8.9], [1.087, 3.491, 13.853], [10.338, 2.519, 13.586], [7.539, 0.433, 5.428], [5.524, 9.154, 5.4], [1.097, 6.537, 12.14], [8.316, 4.594, 7.84], [6.397, 9.378, 10.95], [4.426, 3.384, 8.723], [2.153, 0.833, 18.093], [7.22, 4.642, 9.048], [1.898, 2.319, 10.517], [0.412, 2.685, 6.74], [1.203, 8.597, 7.386], [1.874, 0.763, 8.364], [1.94, 2.366, 6.324], [8.218, 5.556, 12.064], [6.972, 6.444, 11.45], [10.326, 4.081, 6.175], [7.068, 9.426, 5.87], [8.041, 10.284, 8.47], [0.317, 2.795, 8.369], [5.196, 8.72, 10.101], [1.335, 10.201, 13.397], [9.375, 7.399, 7.42], [2.1, 6.208, 6.969], [9.219, 7.242, 5.803], [4.06, 9.236, 6.13], [2.875, 1.327, 7.174], [0.86, 9.211, 14.613], [3.12, 4.274, 8.394], [8.546, 5.795, 5.478], [8.909, 4.222, 11.41], [5.766, 10.484, 11.982], [1.636, 7.568, 6.196], [7.14, 8.079, 11.659], [5.764, 4.244, 8.37], [7.885, 3.703, 10.237], [3.122, 3.097, 11.19], [8.265, 1.59, 6.306], [3.969, 8.317, 9.148], [1.207, 5.45, 10.978], [4.457, 3.006, 10.29], [7.508, 10.102, 9.983], [0.289, 7.352, 5.27], [3.415, 0.221, 6.131], [10.35, 4.604, 10.797], [2.626, 8.973, 9.845], [9.588, 9.929, 8.134], [6.963, 6.066, 9.84], [5.384, 9.839, 14.656], [9.278, 3.022, 12.454], [7.849, 1.303, 7.884], [10.303, 8.498, 8.184], [2.657, 5.803, 8.444], [1.472, 6.028, 9.494], [7.112, 9.356, 7.502], [8.732, 4.411, 6.297], [4.313, 8.902, 7.681], [8.168, 8.371, 5.269], [0.993, 1.634, 9.377], [1.252, 9.329, 12.052], [0.104, 8.312, 9.774], [4.19, 2.051, 7.82], [7.878, 3.098, 5.804], [3.777, 10.066, 18.243], [6.405, 6.288, 17.778], [0.719, 6.12, 20.05], [2.092, 6.215, 17.912], [0.714, 4.267, 23.73], [4.169, 3.12, 19.435], [4.216, 4.268, 23.73], [0.715, 9.517, 23.731], [9.467, 1.858, 21.721], [4.176, 0.63, 20.092], [7.065, 9.43, 17.266], [7.715, 9.516, 23.73], [9.346, 7.151, 19.626], [7.105, 8.91, 15.466], [5.969, 7.124, 19.592], [4.217, 9.516, 23.73], [2.666, 7.149, 19.508], [5.966, 9.833, 21.911], [5.964, 1.86, 21.721], [9.467, 9.833, 21.91], [7.733, 5.806, 20.0], [7.735, 3.144, 19.782], [4.948, 0.988, 13.494], [2.465, 8.366, 23.301], [4.212, 7.076, 23.668], [9.522, 0.693, 18.099], [9.466, 3.116, 23.303], [7.483, 4.743, 16.142], [4.216, 5.701, 22.2], [7.718, 4.267, 23.731], [7.718, 7.074, 23.671], [4.217, 1.826, 23.678], [7.864, 4.549, 18.224], [2.465, 4.585, 21.912], [9.565, 3.482, 17.965], [4.998, 1.168, 17.72], [9.466, 4.58, 21.908], [5.966, 3.116, 23.304], [9.466, 8.365, 23.302], [7.611, 8.336, 19.701], [0.716, 7.074, 23.675], [4.217, 0.454, 22.205], [2.46, 7.112, 21.717], [4.284, 5.999, 20.099], [0.716, 1.826, 23.676], [2.931, 10.496, 13.739], [4.245, 3.13, 17.154], [2.402, 2.183, 19.61], [2.468, 1.864, 21.723], [8.874, 7.913, 15.3], [9.477, 2.13, 19.568], [2.466, 3.118, 23.305], [0.648, 0.789, 20.165], [9.878, 8.811, 18.659], [0.776, 4.75, 18.34], [5.967, 4.584, 21.913], [5.967, 7.109, 21.719], [5.898, 2.022, 19.519], [0.424, 1.023, 13.305], [0.744, 3.359, 19.858], [7.619, 0.637, 19.947], [7.717, 0.451, 22.203], [0.715, 5.703, 22.201], [3.613, 2.463, 12.614], [6.178, 3.362, 17.93], [7.716, 1.824, 23.673], [0.717, 0.453, 22.204], [0.796, 6.444, 15.075], [7.718, 5.7, 22.201], [9.469, 7.109, 21.719], [5.966, 8.366, 23.301], [2.467, 9.837, 21.914], [6.001, 6.899, 15.16], [8.194, 9.854, 18.69], [2.306, 3.487, 17.74], [4.794, 6.309, 13.785], [5.627, 6.007, 12.234], [0.667, 10.197, 18.666], [3.461, 7.637, 13.819], [3.646, 9.125, 14.861], [3.31, 9.13, 16.567], [6.519, 2.076, 14.089], [8.094, 0.069, 14.912], [9.424, 2.487, 14.954], [1.991, 6.427, 13.68], [4.511, 8.343, 19.07], [2.877, 3.368, 14.164], [9.543, 6.003, 17.996], [3.884, 2.318, 15.258], [2.045, 8.992, 19.08], [0.141, 7.961, 15.921], [3.322, 5.141, 13.957], [7.755, 1.829, 15.524]]}, "structure_after_r2SCAN": {"cell_angstrom": [10.5, 10.5, 29.0], "elements": "Si O Si O O O O O O Si O O O O Si Si O Si O Si O O O O Si O Si Si O O Si O O Si Si Si O O O Si O Si O O O Si Si Si Si O O O O O O O O O O O Si Si O O Si O O Si O O O O Hf O O O O O O O O O O O Hf Hf Hf O Hf O O O O O Hf Hf O O Hf O Hf O O O Hf O O O O Hf Hf O O Hf O O O O Hf Hf O O Hf Hf O O Hf O O Hf O O O Hf Hf O O O Hf O Hf O Hf O O Ga O Ga O Ga O Ga O O O O Ga O Ga O O O Te O Te", "tags": "111010101100101011100001100001100000100110101101111001101110001000011100111121222112111212221112212122221211222122212111211211122111122112212222111111111111111111111", "positions_angstrom": [[5.926, 5.406, 16.282], [0.403, 0.343, 10.207], [1.134, 9.361, 10.433], [9.895, 1.526, 6.197], [2.534, 4.544, 11.357], [2.95, 8.216, 5.475], [4.525, 4.618, 16.243], [3.954, 6.67, 8.9], [1.022, 3.396, 13.889], [10.266, 2.436, 13.591], [7.539, 0.433, 5.428], [5.524, 9.154, 5.4], [1.039, 6.466, 12.126], [8.316, 4.594, 7.84], [6.398, 9.356, 10.951], [4.426, 3.384, 8.723], [1.873, 0.569, 18.091], [7.22, 4.633, 9.045], [1.897, 2.287, 10.512], [0.412, 2.685, 6.74], [1.203, 8.597, 7.386], [1.874, 0.763, 8.364], [1.94, 2.366, 6.324], [8.228, 5.537, 12.045], [6.98, 6.421, 11.431], [10.326, 4.081, 6.175], [7.068, 9.426, 5.87], [8.041, 10.284, 8.47], [0.317, 2.795, 8.369], [5.198, 8.702, 10.097], [1.256, 10.127, 13.38], [9.375, 7.399, 7.42], [2.1, 6.208, 6.969], [9.219, 7.242, 5.803], [4.06, 9.236, 6.13], [2.875, 1.327, 7.174], [0.712, 9.155, 14.577], [3.12, 4.274, 8.394], [8.546, 5.795, 5.478], [8.895, 4.186, 11.404], [5.752, 10.439, 11.992], [1.636, 7.568, 6.196], [7.138, 8.054, 11.658], [5.764, 4.244, 8.37], [7.862, 3.682, 10.231], [3.119, 3.06, 11.188], [8.265, 1.59, 6.306], [3.969, 8.314, 9.147], [1.182, 5.395, 10.956], [4.454, 2.992, 10.287], [7.506, 10.086, 9.982], [0.289, 7.352, 5.27], [3.415, 0.221, 6.131], [10.34, 4.525, 10.771], [2.624, 8.965, 9.844], [9.588, 9.929, 8.134], [6.986, 6.065, 9.82], [5.302, 9.685, 14.629], [9.233, 2.994, 12.463], [7.849, 1.303, 7.884], [10.303, 8.498, 8.184], [2.657, 5.803, 8.444], [1.459, 6.002, 9.486], [7.112, 9.356, 7.502], [8.732, 4.411, 6.297], [4.313, 8.902, 7.681], [8.168, 8.371, 5.269], [0.984, 1.623, 9.374], [1.202, 9.262, 12.034], [0.098, 8.291, 9.764], [4.19, 2.051, 7.82], [7.878, 3.098, 5.804], [3.502, 9.797, 18.239], [6.166, 6.018, 17.787], [0.439, 5.841, 20.052], [1.777, 5.96, 17.903], [0.419, 3.992, 23.734], [3.914, 2.848, 19.452], [3.921, 3.992, 23.734], [0.42, 9.241, 23.734], [9.172, 1.583, 21.724], [3.886, 0.353, 20.085], [6.886, 9.172, 17.214], [7.42, 9.24, 23.733], [9.056, 6.864, 19.634], [7.012, 8.702, 15.423], [5.675, 6.842, 19.597], [3.922, 9.24, 23.734], [2.377, 6.869, 19.505], [5.671, 9.558, 21.914], [5.669, 1.585, 21.724], [9.172, 9.557, 21.913], [7.438, 5.532, 20.014], [7.469, 2.87, 19.799], [4.875, 0.875, 13.522], [2.17, 8.09, 23.305], [3.917, 6.8, 23.672], [9.253, 0.415, 18.091], [9.172, 2.841, 23.306], [7.233, 4.468, 16.152], [3.921, 5.425, 22.204], [7.423, 3.991, 23.734], [7.423, 6.799, 23.674], [3.922, 1.551, 23.681], [7.596, 4.274, 18.246], [2.17, 4.31, 21.916], [9.288, 3.183, 17.962], [4.727, 0.901, 17.722], [9.172, 4.305, 21.912], [5.671, 2.84, 23.307], [9.172, 8.09, 23.305], [7.316, 8.058, 19.679], [0.421, 6.799, 23.678], [3.922, 0.178, 22.208], [2.165, 6.836, 21.72], [3.988, 5.726, 20.094], [0.422, 1.55, 23.68], [2.853, 10.388, 13.726], [4.01, 2.888, 17.176], [2.141, 1.913, 19.614], [2.173, 1.588, 21.726], [8.805, 7.741, 15.287], [9.206, 1.853, 19.574], [2.171, 2.842, 23.309], [0.366, 0.506, 20.162], [9.622, 8.533, 18.713], [0.491, 4.468, 18.347], [5.672, 4.308, 21.916], [5.672, 6.834, 21.722], [5.63, 1.739, 19.528], [0.364, 0.957, 13.253], [0.466, 3.077, 19.863], [7.339, 0.354, 19.94], [7.422, 0.175, 22.207], [0.42, 5.427, 22.204], [3.587, 2.392, 12.604], [5.923, 3.075, 17.94], [7.421, 1.549, 23.676], [0.422, 0.178, 22.207], [0.741, 6.388, 15.032], [7.423, 5.425, 22.205], [9.174, 6.833, 21.722], [5.671, 8.091, 23.304], [2.172, 9.562, 21.917], [5.866, 6.676, 15.168], [7.943, 9.566, 18.701], [2.055, 3.224, 17.76], [4.726, 6.197, 13.709], [5.628, 5.964, 12.188], [0.402, 9.921, 18.662], [3.401, 7.528, 13.742], [3.564, 8.992, 14.823], [3.1, 8.931, 16.499], [6.443, 1.908, 14.185], [8.018, -0.12, 14.941], [9.33, 2.316, 14.934], [1.94, 6.316, 13.655], [4.238, 8.059, 19.029], [2.82, 3.259, 14.16], [9.252, 5.704, 18.028], [3.756, 2.13, 15.238], [1.792, 8.721, 19.054], [0.071, 7.885, 15.876], [3.274, 5.024, 13.91], [7.707, 1.626, 15.574]]}, "run_times": ["melt and quench of 2 cells with the learned potential PET-MAD, 64 runs (165 atoms): 2,039 to 6,008 s each on 4 vCPUs (AMD EPYC, Intel Xeon).", "r²SCAN relaxation, 128 runs (165 atoms): 120 to 684 s each on 16 vCPUs (AMD EPYC, Intel Xeon).", "HSE06 single point, 4 runs (165 atoms): 611 to 783 s each on 16 vCPUs (AMD EPYC)."]}